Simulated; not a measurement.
{"formula": "Ba3B2Se6", "space_group": "C2/m", "property": "band gap under pressure", "method": {"name": "r²SCAN+rVV10, from cells of slightly less and more volume with the shape and atoms relaxed, at 0 K", "program": "dft", "known_error": "In our tests of r²SCAN on nine mostly stiff crystals without moments, the gap's dE/d ln V was on average 1.0 eV from the measured one and its dE/dP 7 meV per GPa, though a soft crystal's error per GPa can be many times that."}, "notes": ["The remaining notes are on the crystal's structure and ground state.", "The gap in r²SCAN+rVV10 is typically 20 to 30% too narrow, by our tests."], "values": {"gap_slope_with_pressure_meV_per_GPa": -147, "gap_slope_with_log_volume_eV": 4.18, "least_direct_gap_slope_with_log_volume_eV": 1.04, "hydrostatic_bulk_modulus_GPa": 28.4}, "structure": {"cell": {"a": 7.555, "b": 6.951, "c": 12.631, "beta": 101.15}, "sites": [["Ba", "2a", 0, 0, 0], ["Ba", "4i", 0.165, 0, 0.3529], ["B", "4i", 0.2558, 0, 0.7625], ["Se", "4i", 0.3099, 0, 0.6143], ["Se", "8j", 0.1976, 0.2396, 0.8264]], "relaxed_in": "r²SCAN+rVV10", "starting_structure": "a calculated one from the Alexandria database"}, "ground_state": {"method": "r²SCAN+rVV10", "program": "dft", "energy_above_hull_meV_per_atom": 68, "band_gap_eV": 2.1, "magnetic_order": "none"}, "notes_on_the_results": {"notes": ["With 2% less and more volume (steps of 0.02 in ln V), and the shape and atoms relaxed, the pressure changes by +0.60 and −0.53 GPa, which is a bulk modulus of 28.4 GPa. Each 1% of volume changes a by 0.60%, b by 0.17% and c by 0.24%, and the angles too.", "The r²SCAN+rVV10 gap changes by −85 meV when squeezed and by +83 meV when stretched, so dE/d ln V is 4.18 eV and dE/dP is −147.0 meV per GPa.", "The least direct gap changes by −22 meV when squeezed and by +20 meV when stretched, so its dE/d ln V is 1.04 eV and its dE/dP is −36.4 meV per GPa."]}, "run_times": {"this_property": ["r²SCAN+rVV10 relaxation in a fixed cell, 9 runs (11 atoms, 120 k-points): from 9 s (1 step) to 23 s (6 steps) on 16 vCPUs (AMD EPYC), summing to 2.5 min.", "r²SCAN+rVV10 single point with band energies, 3 runs (11 atoms, 30 k-points, bands at 52 k-points): 8 to 11 s each on 16 vCPUs (AMD EPYC), summing to 27 s.", "Together these used 48 vCPU-minutes."]}}